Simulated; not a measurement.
{"formula": "Mg2HgSe3", "space_group": "Cc", "property": "point defect", "of": {"defect": "Al on Mg's site", "site": ["Mg", "4a", 0, 0.0821, 0]}, "method": {"name": "DD-RSH-CAM supercell at one k-point, with the atoms held where r²SCAN+rVV10 left them after a search in PBEsol, and corrected for its size", "program": "VASP 6.6.1, with our DFT code for the band gap and the permittivities, and pydefect 0.10.1 for the correction", "known_error": "Seventeen donors' levels were 0.19 eV from measured ones on average, but the six deeper than 0.1 eV were 0.4 off and the worst 1.7."}, "notes": ["Only the nearest neighbours are listed, so longer bonds may be left out.", "A shallow level's depth isn't the hybrid's own, since the model takes its mass and permittivity from the study in r²SCAN.", "The remaining notes are on the crystal's structure and ground state.", "The gap in r²SCAN+rVV10 is typically 20 to 30% too narrow, by our tests."], "caution": "Some of these results are doubtful; see the notes after them.", "structure": {"cell": {"a": 7.337, "b": 12.709, "c": 7.361, "beta": 109.6}, "sites": [["Mg", "4a", 0, 0.0821, 0], ["Mg", "4a", 0.0043, 0.2491, 0.5003], ["Hg", "4a", 0.0036, 0.4137, -0.0001], ["Se", "4a", 0.3707, 0.0876, 0.116], ["Se", "4a", 0.3745, 0.2571, 0.6309], ["Se", "4a", 0.3896, 0.4161, 0.1309]], "relaxed_in": "r²SCAN+rVV10", "starting_structure": "a calculated one from the Alexandria database"}, "values": {"host_band_gap_eV": 2.83, "stable_charges": [1, 0], "transition_levels": [{"charges": "+1/0", "above_valence_band_eV": 2.81, "below_conduction_band_eV": 0.03, "kind": "shallow donor"}]}, "ground_state": {"method": "r²SCAN+rVV10", "program": "our DFT code", "energy_above_hull_meV_per_atom": 33, "magnetic_order": "none"}, "notes_on_the_results": {"notes": ["Charges from +1 to −1 were calculated, in a supercell of 48 atoms whose images lie 11.2 Å apart. There, at one mean-value k-point, away from Γ, VASP relaxed ten defect structures with PBEsol, and then, with r²SCAN+rVV10, the best at each charge that the defect held. A relaxation stops, often at its first step in the second functional, once it is predicted to gain under 4 meV more in the first or 8 meV in the second, and that gain is counted. One that runs out of steps may have up to 50 meV left. The size correction (after Kumagai and Oba) uses a static permittivity of 9.6 to 10.8 by axis. Of two sites it is on the one that is lowest at a charge of +1, by 0.02 eV in PBEsol. Its other charges were started only there, and on another site its levels may differ.", "VASP then ran DD-RSH-CAM on three of the defect's structures and on the perfect cell, with the atoms held. Those are the states that were stable in r²SCAN or might become so, and the hybrid hasn't tested any other charge. The valence-band top is the perfect cell's highest level, moved by r²SCAN's step from its k-point to the true top, and the gap of 2.8 eV is DD-RSH-CAM's by our DFT code. These values leave out spin–orbit coupling, which narrows the ground state's gap by 0.10 eV. DD-RSH-CAM's share of exact exchange falls from 100% at short range to 18% at long range, which is the inverse of the crystal's electronic permittivity, and is half way between at 0.4 Å.", "As the Fermi level rises through the gap, the defect's charge goes from +1 to 0. (+1/0) is shallow: no deeper state of its electron was found, and a hydrogen-like model with a calculated band mass of 0.19 free-electron masses binds it by roughly 0.026 eV. No negative state was found to be stable in the gap (though the crossing (+1/−1) lies only 0.22 eV inside the conduction band).", "Counting from the valence-band top, the study from r²SCAN+rVV10's energies, in HSE06's gap of 2.2 eV, has (+1/0) shallow, about 0.026 eV from the conduction-band bottom by a hydrogen-like model.", "At a charge of +1, it has 4 Se at 2.42 Å, where Mg had 4 Se at 2.56 Å.", "In DD-RSH-CAM some of the charge is in a band at a charge of 0, so that state is left out.", "At a charge of −1 the extra electrons spread widely from each of the search's usual starting structures that settled in PBEsol, whose conduction band lies too low. So three distorted starting structures were relaxed again at a k-point where that band lies 0.51 eV higher. The lowest structure that kept those electrons localised was relaxed in r²SCAN+rVV10 at the usual k-point, and kept them there too.", "These further numbers aren't settled. A state at a charge of 0 isn't counted, since some of the charge is in a band. If it is counted, then by DD-RSH-CAM's own states, at +1, 0 and −1, (+1/0) lies 0.20 eV inside the conduction band. The energy of so spread an electron depends on the cell. At its one k-point, the perfect crystal's lowest empty level lies 0.76 eV above the conduction-band bottom, and the electron gains up to 0.30 eV by exchange with itself."]}, "run_times": {"this_property": ["Our DFT code, r²SCAN DFPT permittivity and Born charges with their ground state (12 atoms, 60 k-points, further k-points of its own for the field's response): 81 s on 16 vCPUs (AMD EPYC).", "Our DFT code, RPA@r²SCAN dielectric matrix at one q-point with its ground state (12 atoms, 3 k-points, 1,349 empty bands, 150 eV screening cutoff): 56 s on 16 vCPUs (AMD EPYC).", "Our DFT code, DD-RSH-CAM single point (12 atoms, 3×3×3 k-mesh): 1.9 min on 16 vCPUs (AMD EPYC).", "Our DFT code, DD-RSH-CAM's screened stand-in single point with band energies (12 atoms, 3×3×3 k-mesh, bands at 2 k-points): 2.4 min on 16 vCPUs (AMD EPYC).", "Our DFT code, r²SCAN single point, 2 runs (12 atoms): 9 s (3×3×3 k-mesh) and 46 s (5×5×5 k-mesh) on 4 vCPUs.", "Our DFT code, r²SCAN single point with band energies, 2 runs (12 atoms, 3×3×3 k-mesh): 12 s (bands at 13 k-points) and 52 s (bands at 78 k-points) on 4 vCPUs.", "Our DFT code, HSE06 single point with band energies (12 atoms, 3×3×3 k-mesh, bands at 2 k-points): 83 s on 16 vCPUs (AMD EPYC).", "Our DFT code, r²SCAN single point with band energies (12 atoms, 4×4×4 k-mesh, bands at 4 k-points): 14 s on 4 vCPUs (AMD EPYC 9R45).", "Our DFT code, r²SCAN DFPT Γ-point phonons, permittivity and Born charges with their ground state (12 atoms, 60 k-points, further k-points of its own for the field's response): 4.9 min on 4 vCPUs (AMD EPYC 9R45).", "pydefect, finite-size charge corrections, 12 runs: 1 to 2 s each on 4 vCPUs, summing to 22 s.", "Its runs, timed or not, include those on the perfect crystal, and the semilocal search for the defect's structures."]}}